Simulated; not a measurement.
{"formula": "Sr3V2H2O5", "space_group": "Immm", "property": "quasiparticle band gap", "method": {"name": "G₀W₀ from r²SCAN, without phonons or spin–orbit coupling, but for the values that name the coupling", "program": "VASP 6.6.1", "known_error": "In our tests on 16 magnetic insulators of 3d metals, G₀W₀ from r²SCAN missed the measured gap, mostly an optical one, by 0.35 eV on average and by 1.1 at worst, and was usually too narrow."}, "notes": ["Whether the gap is direct is judged in the zone of the magnetic cell, which is twice as large as the crystal's primitive cell and folds its bands.", "VASP gives the quasiparticle levels, in the ground state's magnetic order, and our own scripts extrapolate them in k-points and basis and interpolate them between k-points.", "The remaining notes are on the crystal's structure and ground state.", "r²SCAN can choose the wrong magnetic order, or give one to a crystal that really has none."], "values": {"band_gap_eV": 1.75, "gap_type": "indirect, but nearly direct", "least_direct_gap_eV": 1.86, "numerical_error_eV": 0.19, "band_gap_with_spin_orbit_eV": 1.74, "band_gap_in_r²SCAN_eV": 0.73, "quasiparticle_weight_at_valence_top": 0.69, "quasiparticle_weight_at_conduction_bottom": 0.71}, "structure": {"cell": {"a": 3.66, "b": 3.908, "c": 20.593}, "sites": [["Sr", "2a", 0, 0, 0], ["Sr", "4i", 0, 0, 0.1861], ["V", "4i", 0, 0, 0.4035], ["O", "2c", 0.5, 0.5, 0], ["O", "4i", 0, 0, 0.3071], ["O", "4j", 0.5, 0, 0.0951], ["H", "4j", 0.5, 0, 0.4037]], "relaxed_in": "r²SCAN", "starting_structure": "a calculated one from the Materials Cloud three-dimensional crystals database, as copied in the data set Massive Atomic Diversity"}, "ground_state": {"method": "r²SCAN", "program": "our DFT code", "energy_above_hull_meV_per_atom": 0, "band_gap_eV": 0.71, "magnetic_order": "antiferromagnetic"}, "notes_on_the_results": {"notes": ["By their charge within the atoms' spheres, at the nearest k-points that were calculated, the states at the top are 66% V d and 15% O p, and those at the bottom 69% V d. In these runs r²SCAN's own gap is 0.73 eV. The electrons' permittivity ε∞, in the RPA on r²SCAN's orbitals, is 5.4 on the finest mesh, and 4.7 on the one before. The quasiparticles' weights Z are 0.69 at the top and 0.71 at the bottom.", "Convergence: meshes of 3 and 8 k-points, with the screening and the empty bands cut off at 100 eV, put the two edge states 1.75 eV apart. Extrapolating the mesh changes that by 0.00 eV, and extrapolating the basis by 0.00 eV. These steps are numerical, and only their sum is G₀W₀'s gap. The basis's effect was found by G₀W₀ from r²SCAN+U on a coarse mesh, in the chemical cell with parallel spins, with cutoffs of up to 370 eV, and carried to these states by a fit on their orbitals. The gap's numerical error is about ±0.19 eV, mostly from the basis.", "With spin–orbit coupling and the spins along c, the gap is 1.74 eV. The shifts are those of like states in PBEsol+U, at the edges' k-points and others near them in energy. They are found in a fixed potential, so any reordering of the d orbitals is left out. Self-consistent r²SCAN+U was tried first, but didn't finish, or didn't reach this state or find its like levels.", "The basis's effect was found from orbitals whose gap on the coarse mesh is 1.9 eV, far from r²SCAN's. In our tests on three fluorides of Cu and Cr with such a difference, that effect was wrong by up to 0.6 eV, in either direction. The numerical error allows only 0.15 eV for this."]}, "run_times": {"this_property": ["Our DFT code, r²SCAN single point with band energies (24 atoms, 162 k-points, bands at 1 k-point, spin-polarised): 15 s on 16 vCPUs (AMD EPYC)."]}}